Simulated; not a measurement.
{"formula": "CsGaSnS4", "space_group": "P2_1/m", "property": "spin–orbit splittings at the band edges", "method": {"name": "r²SCAN with spin–orbit coupling", "program": "dft", "known_error": "In our tests on 11 semiconductors with no atom heavier than tellurium, r²SCAN's split-off energies were typically 5% under the measured ones (in Carrier and Wei, arXiv:cond-mat/0403409), while its gaps are usually too narrow, and its spin splittings have had only one test against measurement (Sakano et al., arXiv:1205.3005)."}, "notes": ["The bands, and so the gap, were made self-consistent with spin–orbit coupling, with no atom moved.", "The crystal has an inversion, which with time reversal keeps every level twofold, so no band's spins are split.", "Coordinates of k are in the reciprocal axes of the conventional cell.", "The remaining notes are on the crystal's structure and ground state.", "The gap in r²SCAN+rVV10 is typically 20 to 30% too narrow, by our tests."], "values": {"r²SCAN_gap_without_the_coupling_eV": 2.25, "r²SCAN_gap_with_the_coupling_eV": 2.25, "valence_top_at": "zone-boundary point k = (0, 0, 0.5)", "conduction_bottom_at": "zone-boundary point k = (0.5, 0, −0.5)", "valence_spin_splitting_meV": 0, "valence_spin_splitting_coefficient_α_eV_Å": 0, "conduction_spin_splitting_meV": 0, "conduction_spin_splitting_coefficient_α_eV_Å": 0}, "measured": ["Measured on CsGaSnS4 (β, cubic, Pa-3): band gap 3.0 eV.", "Measured on CsGaSnS4 (α, orthorhombic): band gap 3.02 eV."], "structure": {"cell": {"a": 6.171, "b": 7.354, "c": 9.329, "beta": 106.49}, "sites": [["Cs", "2e", 0.2299, 0.25, 0.4031], ["Ga", "2e", 0.6624, 0.25, 0.8163], ["Sn", "2e", 0.1723, 0.25, 0.8302], ["S", "2e", 0.8276, 0.25, 0.6233], ["S", "2e", 0.9773, 0.25, 1.0177], ["S", "4f", 0.4173, 0.0103, 0.7939]], "relaxed_in": "r²SCAN+rVV10", "starting_structure": "a calculated one from the Alexandria database"}, "ground_state": {"method": "r²SCAN+rVV10", "program": "dft", "energy_above_hull_meV_per_atom": 71, "magnetic_order": "none"}, "notes_on_the_results": {"notes": ["Without the coupling, neither edge is a threefold level that lies clear of the other bands, so no split-off energy is given."]}, "run_times": {"this_property": ["r²SCAN single point, 2 runs (14 atoms): 14 s (24 k-points) and 29 s (96 k-points) on 4 vCPUs (Intel Xeon).", "r²SCAN single point with band energies, 2 runs (14 atoms, 24 k-points): 9 s (bands at 84 k-points) and 9 s (bands at 44 k-points) on 16 vCPUs (Intel Xeon).", "r²SCAN single point with band energies (14 atoms, 24 k-points, bands at 10 k-points): 13 s on 4 vCPUs (Intel Xeon).", "r²SCAN+SOC single point with band energies (14 atoms, 24 k-points, with a search for the band edges over many further k-points): 16 s on 16 vCPUs (Intel Xeon).", "Together these used 13 vCPU-minutes."]}}